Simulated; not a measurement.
{"material": "amorphous Y₀.₆Al₀.₄O₁.₅ on GaN", "family": "amorphous insulators on GaN and silicon carbide", "design": {"channel": "GaN", "host": "Y", "guest": "Al", "share": 0.4, "nitrogen": 0}, "what": "one cell of amorphous Y₀.₆Al₀.₄O₁.₅", "formula": "Al17Y25O63", "method": "Quenched from the melt with the learned potential PET-MAD, which also gave the vibrations, and relaxed with its cell in r²SCAN (our DFT code). The gap with vibrations is from one snapshot, so its difference from the gap at rest is noisy. A gap is at Γ. It passes over one filled level for every 20 anions, and up to as many empty ones that are spread over fewer than ten atoms. The optical permittivity is from r²SCAN in VASP.", "check_against_measurements": {"summary": "Barriers for holes were compared with 18 photoemission values from three groups, mostly of simple oxides on GaN. A change of insulator within one group's values was 0.63 eV off, against 1.03 eV for predicting no change, but among the metal oxides alone it was hardly better than predicting no change. Barriers for electrons failed the same check (1.6 eV off, no better than no change), and oxynitrides, the interface's own dipole and the other properties are unchecked.", "properties": {"barrier for holes": {"bar": "missed, with an error in a change of 0.63 eV, where 0.5 was allowed and predicting no change gives 1.03", "least_change_taken_as_resolved": "0.65 eV"}}, "failed": {"barrier for electrons": "an error in a change of 1.63 eV, against a bar of 0.50 and 1.60 for predicting no change"}}, "known_limit": "Against 12 measured cases on GaN and SiC, ten of this method's conduction edges were within about 0.8 eV, as often high as low. MgO's was about 3 eV too low, and that of an oxide of Al and Ti 1.5 eV too high. So a change in the barrier for electrons between insulators was no better than predicting none.", "caveats": ["By our own rule, a cell is partly crystallised if its cations' strongest Bragg peak is over half a perfect crystal's. Glassy ones have 0.15 to 0.4 of it, and some lie between.", "The hybrid's gaps of these glasses can miss those of real films by about 2 eV either way. Silica's is 9.9 eV against a measured 8.9 (Afanas'ev and Stesmans, 2000), and MgO's barriers on GaN are 2.3 eV for holes and 0.1 for electrons, against a measured 1.2 and 2.8 (Supardan and colleagues, 2019)."], "quench_ps": 13.8, "partly_crystallised": false, "density_g_cm3": 4.258, "optical_permittivity_zz": 3.352, "gap_ev": {"r2scan": 4.242, "hse06": 5.248, "dielectric_dependent_pbe0": 6.423, "dielectric_dependent_pbe0_with_vibrations": 6.184}, "cations": {"Al": {"anions_around": 4.235, "median_bond_angstrom": 1.781}, "Y": {"anions_around": 6.44, "median_bond_angstrom": 2.296}}, "largest_force_left_ev_angstrom": 0.01, "structure_from_learned_potential": {"lattice_angstrom": [[11.286, 0.0, 0.0], [0.0, 11.286, 0.0], [0.0, 0.0, 11.286]], "sites_fractional": [["O", 0.2587, 0.2903, 0.5699], ["O", 0.8806, 0.7283, 0.1635], ["O", 0.0398, 0.9855, 0.6872], ["O", 0.1004, 0.7476, 0.2502], ["O", 0.352, 0.1968, 0.3727], ["O", 0.1103, 0.6138, 0.7854], ["Y", 0.6454, 0.7424, 0.7378], ["Y", 0.2174, 0.8498, 0.1244], ["Y", 0.7569, 0.1753, 0.5398], ["O", 0.4868, 0.371, 0.2407], ["Y", 0.0299, 0.3368, 0.9231], ["O", 0.5383, 0.594, 0.6695], ["O", 0.4072, 0.6923, 0.8703], ["Y", 0.0421, 0.7888, 0.8468], ["Y", 0.3629, 0.6713, 0.6514], ["O", 0.8238, 0.0967, 0.7367], ["Al", 0.5492, 0.4406, 0.6446], ["Y", 0.2587, 0.5706, 0.9177], ["O", 0.8432, 0.1291, 0.0997], ["O", 0.0435, 0.7664, 0.5105], ["Al", 0.5687, 0.475, 0.1397], ["Al", 0.5498, 0.7934, 0.1902], ["Y", 0.3625, 0.8797, 0.861], ["O", 0.2815, 0.9436, 0.2819], ["O", 0.1681, 0.0872, 0.4928], ["O", 0.5165, 0.8377, 0.3343], ["Al", 0.3774, 0.8815, 0.3886], ["O", 0.4351, 0.7962, 0.0797], ["O", 0.6881, 0.7844, 0.5574], ["O", 0.6073, 0.1938, 0.389], ["Al", 0.3898, 0.1688, 0.0594], ["O", 0.5087, 0.3535, 0.7651], ["O", 0.4236, 0.5358, 0.0648], ["O", 0.5101, 0.138, 0.1551], ["Y", 0.0808, 0.1759, 0.6597], ["O", 0.2786, 0.2207, 0.1511], ["Al", 0.6829, 0.0746, 0.7975], ["O", 0.4807, 0.8681, 0.706], ["O", 0.7835, 0.5903, 0.7271], ["Al", 0.3153, 0.1433, 0.5166], ["O", 0.3019, 0.4847, 0.7532], ["O", 0.6706, 0.8872, 0.1548], ["O", 0.0177, 0.5152, 0.5653], ["Y", 0.7836, 0.5191, 0.9169], ["Y", 0.6422, 0.3928, 0.4032], ["Al", 0.958, 0.0192, 0.1056], ["Al", 0.4709, 0.0079, 0.6377], ["O", 0.159, 0.701, 0.0166], ["O", 0.2999, 0.7688, 0.4678], ["O", 0.179, 0.9092, 0.9271], ["Y", 0.1383, 0.634, 0.412], ["O", 0.0364, 0.2584, 0.2628], ["Al", 0.8848, 0.9685, 0.6702], ["Y", 0.664, 0.0604, 0.0616], ["O", 0.672, 0.9492, 0.8957], ["O", 0.8282, 0.9965, 0.5228], ["O", 0.108, 0.363, 0.7458], ["O", 0.6322, 0.1795, 0.9044], ["O", 0.1125, 0.0551, 0.096], ["O", 0.8648, 0.8246, 0.7295], ["O", 0.9113, 0.4334, 0.0565], ["O", 0.9804, 0.5317, 0.2969], ["Y", 0.3188, 0.2934, 0.7732], ["Al", 0.1837, 0.0603, 0.9574], ["O", 0.6416, 0.678, 0.9364], ["O", 0.2318, 0.4467, 0.3516], ["O", 0.4653, 0.4232, 0.5093], ["O", 0.6249, 0.419, 0.9991], ["Y", 0.8541, 0.4283, 0.6508], ["O", 0.342, 0.048, 0.9782], ["Al", 0.311, 0.4153, 0.4863], ["Y", 0.7868, 0.8035, 0.0058], ["O", 0.6788, 0.357, 0.5986], ["Y", 0.0021, 0.3711, 0.4131], ["O", 0.9684, 0.9638, 0.2507], ["O", 0.6063, 0.0771, 0.6588], ["O", 0.9403, 0.2614, 0.5729], ["Y", 0.8558, 0.302, 0.19], ["Y", 0.1725, 0.1189, 0.2818], ["O", 0.8679, 0.3712, 0.8295], ["O", 0.9359, 0.9199, 0.9891], ["Al", 0.142, 0.5039, 0.6788], ["O", 0.9118, 0.6636, 0.9458], ["Y", 0.1664, 0.8972, 0.5653], ["O", 0.7054, 0.4401, 0.2204], ["O", 0.1464, 0.177, 0.8652], ["O", 0.8437, 0.7757, 0.3778], ["O", 0.4096, 0.2855, 0.9599], ["O", 0.2443, 0.5444, 0.5557], ["Y", 0.0198, 0.5963, 0.1032], ["Al", 0.4856, 0.2134, 0.2936], ["Y", 0.7908, 0.6037, 0.2856], ["Al", 0.9567, 0.8137, 0.2738], ["O", 0.2424, 0.8153, 0.7201], ["Al", 0.4958, 0.6657, 0.0005], ["Y", 0.867, 0.6953, 0.565], ["O", 0.5983, 0.6413, 0.1748], ["O", 0.7737, 0.5406, 0.4638], ["O", 0.8208, 0.3017, 0.3809], ["Y", 0.2958, 0.4064, 0.1727], ["Al", 0.5553, 0.315, 0.9072], ["O", 0.4042, 0.9954, 0.4958], ["Y", 0.7011, 0.8962, 0.4169], ["O", 0.1604, 0.4467, 0.0335], ["O", 0.3531, 0.1097, 0.6774]]}, "structure_after_r2scan": {"lattice_angstrom": [[11.126, 0.418, -0.145], [0.418, 11.31, 0.26], [-0.145, 0.26, 11.459]], "sites_fractional": [["O", 0.2754, 0.2739, 0.5675], ["O", 0.8971, 0.7458, 0.1628], ["O", 0.0216, 0.0362, 0.6759], ["O", 0.1119, 0.7062, 0.2515], ["O", 0.342, 0.1863, 0.3545], ["O", 0.1652, 0.6091, 0.7864], ["Y", 0.6371, 0.7416, 0.7309], ["Y", 0.2154, 0.8223, 0.1363], ["Y", 0.7774, 0.1913, 0.5193], ["O", 0.4797, 0.3433, 0.2493], ["Y", 0.0322, 0.3251, 0.9231], ["O", 0.53, 0.5858, 0.677], ["O", 0.4044, 0.6856, 0.8861], ["Y", 0.0649, 0.7677, 0.8461], ["Y", 0.349, 0.6798, 0.6838], ["O", 0.7744, 0.0761, 0.7052], ["Al", 0.5598, 0.4332, 0.6558], ["Y", 0.2932, 0.5319, 0.9465], ["O", 0.8509, 0.1535, 0.1701], ["O", 0.0388, 0.8029, 0.4433], ["Al", 0.5557, 0.4227, 0.1397], ["Al", 0.5374, 0.8299, 0.1846], ["Y", 0.3506, 0.8798, 0.8792], ["O", 0.2792, 0.9208, 0.2871], ["O", 0.1616, 0.0777, 0.4697], ["O", 0.5131, 0.8263, 0.3356], ["Al", 0.3773, 0.8704, 0.4035], ["O", 0.4201, 0.8104, 0.0764], ["O", 0.6951, 0.8297, 0.5717], ["O", 0.6189, 0.1418, 0.3939], ["Al", 0.4013, 0.1502, 0.0555], ["O", 0.5443, 0.3447, 0.7823], ["O", 0.4605, 0.5324, 0.0664], ["O", 0.5041, 0.119, 0.1702], ["Y", 0.1062, 0.1944, 0.6588], ["O", 0.2553, 0.1572, 0.1118], ["Al", 0.6588, 0.0464, 0.7985], ["O", 0.4542, 0.8451, 0.7077], ["O", 0.8048, 0.6092, 0.7125], ["Al", 0.3059, 0.1293, 0.4993], ["O", 0.3005, 0.4097, 0.8002], ["O", 0.6575, 0.9196, 0.1685], ["O", 0.0034, 0.5502, 0.5163], ["Y", 0.8004, 0.5356, 0.8981], ["Y", 0.6405, 0.4347, 0.4101], ["Al", 0.9474, 0.0495, 0.0974], ["Al", 0.4399, 0.9864, 0.6436], ["O", 0.17, 0.6878, 0.0112], ["O", 0.2982, 0.7731, 0.4988], ["O", 0.1772, 0.9356, 0.9743], ["Y", 0.1583, 0.6405, 0.4327], ["O", 0.0862, 0.2751, 0.2736], ["Al", 0.882, 0.9759, 0.6495], ["Y", 0.6909, 0.0896, 0.0966], ["O", 0.6662, 0.8971, 0.8516], ["O", 0.8425, 0.0089, 0.4981], ["O", 0.0672, 0.3856, 0.7273], ["O", 0.6378, 0.1425, 0.9161], ["O", 0.0401, 0.1429, 0.0225], ["O", 0.9488, 0.8282, 0.6792], ["O", 0.92, 0.4434, 0.0352], ["O", 0.928, 0.5073, 0.2568], ["Y", 0.3728, 0.2216, 0.788], ["Al", 0.1878, 0.0931, 0.9736], ["O", 0.647, 0.6601, 0.9223], ["O", 0.2309, 0.453, 0.3732], ["O", 0.4734, 0.4119, 0.5218], ["O", 0.6581, 0.3424, 0.0461], ["Y", 0.8771, 0.436, 0.6503], ["O", 0.3652, 0.065, 0.9367], ["Al", 0.3181, 0.4089, 0.5032], ["Y", 0.7652, 0.8105, 0.014], ["O", 0.6971, 0.3705, 0.5946], ["Y", 0.9995, 0.3894, 0.4013], ["O", 0.0293, 0.9502, 0.2073], ["O", 0.5242, 0.0851, 0.7143], ["O", 0.9517, 0.2761, 0.5553], ["Y", 0.8343, 0.3489, 0.1798], ["Y", 0.155, 0.0856, 0.2797], ["O", 0.8597, 0.3673, 0.8265], ["O", 0.8445, 0.9791, 0.0164], ["Al", 0.1824, 0.4777, 0.7135], ["O", 0.9145, 0.6822, 0.9405], ["Y", 0.13, 0.9093, 0.577], ["O", 0.6723, 0.4776, 0.2224], ["O", 0.1764, 0.1927, 0.8476], ["O", 0.8266, 0.804, 0.3588], ["O", 0.4357, 0.2805, 0.9791], ["O", 0.2573, 0.5283, 0.5869], ["Y", 0.023, 0.5941, 0.1035], ["Al", 0.493, 0.1902, 0.3047], ["Y", 0.7693, 0.6416, 0.2678], ["Al", 0.9745, 0.814, 0.2862], ["O", 0.2166, 0.832, 0.7426], ["Al", 0.5154, 0.6693, 0.0113], ["Y", 0.8665, 0.7153, 0.5404], ["O", 0.6211, 0.704, 0.1333], ["O", 0.742, 0.5814, 0.4461], ["O", 0.8077, 0.323, 0.3712], ["Y", 0.2521, 0.3438, 0.2165], ["Al", 0.5836, 0.2913, 0.9222], ["O", 0.4198, 0.9927, 0.4895], ["Y", 0.6827, 0.9335, 0.41], ["O", 0.1709, 0.4349, 0.0585], ["O", 0.2981, 0.0679, 0.6594]]}, "run_times": ["r²SCAN and HSE06 on the channel's crystal in our DFT code (4 atoms): 11 s on 16 vCPUs (Intel Xeon).", "melt, quench and vibrations of the glass with PET-MAD, 6 runs (105 atoms): 1,989 to 2,184 s each on 4 vCPUs (AMD EPYC).", "r²SCAN relaxation of the glass in our DFT code, 6 runs (105 atoms): 94 to 702 s each on 16 vCPUs (AMD EPYC, Intel Xeon).", "levels of the glass in our DFT code, once with HSE06 and twice with dielectric-dependent PBE0, 6 runs (105 atoms): 182 to 399 s each on 16 vCPUs (AMD EPYC, Intel Xeon).", "melt and quench of the insulator on the channel with PET-MAD, 10 runs (287 atoms): 1,051 to 1,559 s each on 16 vCPUs (AMD EPYC).", "r²SCAN relaxation of the stack in our DFT code, 10 runs (377 atoms): 304 to 1,069 s each on 16 vCPUs (AMD EPYC, Intel Xeon)."]}